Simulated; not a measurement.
{"formula": "HgF2", "space_group": "Fm-3m", "property": "relaxed structure and ground state", "method": {"name": "rVV10", "program": "VASP 6.6.1", "in_general": "The crystal is relaxed with density functional theory in VASP, a plane-wave PAW code, using rVV10, a nonlocal van der Waals functional, with spin. DFT starts from a learned potential's guess (PET-MAD or PET-OMat) where that lies near the starting structure, and from the starting structure too where the guess goes far. A few collinear magnetic orders are tried wherever a moment survives, and the relaxation keeps the starting symmetry unless such an order lowers it. All this is at 0 K, for perfectly ordered crystals, without zero-point energy, spin–orbit coupling or a Hubbard U. VASP gives the energies, forces and stresses, and our own optimiser moves the atoms and the cell, with the stress corrected for the finite cutoff."}, "values": {"volume_Å3_per_atom": 14.87, "density_g_per_cm3": 8.88, "formation_energy_eV_per_atom": -1.524, "band_gap_eV": 0.72, "least_direct_gap_eV": 0.72, "magnetic_order": "none"}, "structure": {"cell": {"a": 5.629}, "sites": [["Hg", "4a", 0, 0, 0], ["F", "8c", 0.25, 0.25, 0.25]], "relaxed_in": "rVV10", "starting_structure": "a measured one from the Crystallography Open Database", "before_relaxation": {"space_group": "Fm-3m", "cell": {"a": 5.54}, "sites": [["Hg", "4a", 0, 0, 0], ["F", "8c", 0.25, 0.25, 0.25]]}}, "measured": ["Measured at an unlisted temperature: a = 5.540 Å (Ebert and Woitinek, Zeitschrift für anorganische und allgemeine Chemie, 1933; COD 1010580). Cells that old were often given in kX units, and so may be 0.2% too short. The relaxed volume is 4.9% larger."], "notes_on_the_results": {"notes": ["Relaxed HgF₂: space group Fm-3m, 3 atoms in the primitive cell, 14.87 Å³ per atom, 8.88 g/cm³", "Neighbours: Hg has 8 F at 2.44 Å [HgF₈ cube]. F has 4 Hg at 2.44 Å. The shortest Hg–Hg distance is 3.98 Å.", "Formation energy: −1.524 eV per atom, from bcc Hg (space group Im-3m; rVV10 puts this form 18 meV per atom lower than α-Hg) and F₂ molecules.", "Magnetism: no moments survive from a start with parallel spins.", "Band gap (rVV10): 0.72 eV, direct, at Γ."]}, "run_times": {"this_calculation": ["VASP, rVV10 single point, 2 runs (3 atoms): 13 s (5×5×5 k-mesh, spin-polarised, light settings) and 13 s (8×8×8 k-mesh) on 16 vCPUs (Intel Xeon).", "The learned potential PET-OMat, finite-difference Hessian to precondition DFT's relaxation, 2 runs (3 atoms): 15 to 16 s each on 4 vCPUs (Intel Xeon).", "VASP, rVV10 relaxation, 2 runs (3 atoms, 3 steps): 25 s (6×6×6 k-mesh) and 38 s (432 k-points) on 16 vCPUs (Intel Xeon).", "VASP, rVV10 single point with band energies (3 atoms, 432 k-points, bands at 110 k-points): 30 s on 16 vCPUs (AMD EPYC).", "Together these used 34 vCPU-minutes."]}}